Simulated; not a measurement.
{"material": "amorphous Al₄₆Si₃₈Hf₁₆ oxide", "nominal_atomic_percent": {"Al": 16.61, "Hf": 5.78, "O": 63.9, "Si": 13.72}, "how_its_cells_were_made": "The learned potential PET-MAD-S 1.6 cooled 6 melts of about 99 atoms (starting temperature 3800 to 4300 K) at 83 to 94 K/ps, with its pressure corrected to DFT's, to 45% of their starting temperature, and then to 300 K in a few ps. VASP, in r²SCAN+rVV10 without spin, then relaxed each glass's atoms and volume at 0 K. Springs kept the hot anions from pairing. So fast a quench leaves more disorder than a real glass has, and the composition may really crystallise or unmix.", "cell": "Number 3 of 6. One cell's values scatter about the glass's.", "atoms_in_the_cell": {"Al": 18, "Hf": 5, "O": 65, "Si": 14}, "structure": {"method": "A learned potential's quench, last relaxed in r²SCAN+rVV10 by our DFT code.", "cubic_cell_side_angstrom": 10.826, "positions_angstrom": {"Al": [[7.41, 0.27, 10.16], [9.59, 9.63, 5.79], [6.31, 1.99, 8.22], [9.76, 4.61, 4.99], [4.33, 8.9, 5.76], [4.91, 10.26, 8.17], [4.34, 4.26, 9.27], [6.08, 8.75, 3.41], [0.05, 7.54, 4.0], [0.68, 6.49, 1.19], [3.23, 2.14, 7.36], [2.22, 2.03, 4.89], [7.04, 10.64, 5.74], [8.79, 1.77, 6.16], [4.07, 5.59, 6.35], [9.47, 5.4, 7.66], [1.18, 0.37, 0.02], [7.82, 3.08, 3.67]], "Hf": [[7.77, 7.23, 6.12], [2.45, 9.44, 3.71], [1.73, 10.23, 7.55], [2.02, 5.28, 4.08], [9.03, 8.85, 8.68]], "O": [[2.34, 3.65, 7.88], [5.04, 9.61, 0.04], [4.43, 8.94, 4.02], [0.82, 5.93, 8.5], [7.33, 5.85, 1.23], [6.73, 10.42, 3.8], [1.68, 7.01, 10.72], [5.84, 4.53, 10.15], [10.0, 2.4, 10.03], [4.0, 4.94, 4.49], [0.08, 10.23, 0.92], [2.55, 0.97, 3.5], [10.5, 8.16, 9.7], [2.03, 5.43, 1.98], [3.38, 3.25, 2.24], [8.82, 0.27, 5.27], [1.88, 8.4, 8.32], [8.8, 4.53, 8.98], [6.13, 0.36, 8.92], [5.45, 4.47, 6.35], [7.49, 2.25, 9.51], [1.38, 3.48, 4.43], [3.51, 0.45, 7.98], [6.12, 3.16, 4.05], [1.85, 7.49, 4.04], [3.14, 4.22, 10.55], [2.62, 10.35, 10.36], [7.06, 1.5, 6.64], [8.98, 3.04, 5.04], [9.59, 8.05, 5.05], [7.16, 0.3, 1.03], [8.0, 9.3, 6.73], [4.59, 8.63, 8.53], [2.69, 9.56, 5.83], [4.67, 5.47, 1.5], [0.38, 9.71, 3.68], [9.25, 7.13, 7.71], [10.83, 5.77, 4.2], [4.51, 7.29, 6.4], [8.87, 9.82, 2.53], [2.98, 9.31, 1.85], [1.6, 1.68, 1.06], [8.55, 5.39, 6.04], [5.46, 10.08, 6.41], [4.72, 2.77, 8.31], [8.24, 1.63, 2.92], [6.71, 7.69, 4.59], [10.7, 7.83, 2.19], [10.56, 9.77, 7.21], [10.75, 4.52, 6.7], [5.73, 7.1, 10.47], [2.28, 5.61, 6.23], [8.36, 3.62, 0.73], [10.07, 5.56, 1.08], [1.79, 1.31, 6.42], [9.85, 1.87, 7.46], [4.08, 0.81, 1.38], [6.64, 7.04, 7.79], [8.99, 0.08, 9.28], [7.46, 9.1, 10.1], [0.73, 0.59, 9.12], [4.23, 5.8, 8.28], [3.88, 2.52, 5.56], [6.47, 8.41, 1.8], [8.63, 4.58, 3.15]], "Si": [[6.23, 8.54, 0.24], [2.88, 1.71, 2.01], [1.38, 4.85, 7.39], [7.74, 0.18, 2.53], [10.09, 1.26, 8.89], [3.7, 10.18, 0.69], [10.41, 9.5, 2.22], [8.67, 4.98, 1.56], [4.98, 3.68, 5.02], [8.64, 3.31, 10.0], [5.08, 7.2, 8.05], [1.08, 7.4, 9.29], [3.31, 4.59, 1.26], [5.93, 5.67, 0.45]]}}, "density": {"method": "The volume that VASP's r²SCAN+rVV10 gave after the learned potential's quench.", "known_error": "It was 4% from the measured density (root mean square) in 45 oxide glasses and dense films.", "g_per_cm3": 3.68}, "thermal_conductivity": {"method": "Calculated by the harmonic theory of Allen and Feldman, in r²SCAN+rVV10 without spin, by our plane-wave PAW DFT code. That relaxed the cell's atoms again at its volume, to 0.003 eV/Å, and found its force constants by perturbation theory, at 500 eV and Γ. They were interpolated to 4×4×4 wavevectors, with the long-ranged forces of the Born charges. A mode's diffusivity sums its couplings to the others by the heat flux, and we gave that sum's delta function a Gaussian's standard deviation of 1.4 meV, which is four spacings of the lower half of the modes. The modes have Bose–Einstein statistics, and the structure is frozen at every temperature. Anharmonicity, the long free paths of sound waves, any electrons' heat and a film's interfaces are left out.", "known_error": "It usually reads low, and it failed its check on films. For about 55 bulk oxide glasses at room temperature, it gave a median 0.8 of the measured value, and 0.65 to 1.1 for eight in ten. About a quarter of those were measured as diffusivities, which we multiplied by our own heat capacities. For 19 oxide and nitride films the median was 0.8 too, but that range was 0.5 to 1.6, and it predicted the changes between one laboratory's films no better than assuming none. In–Zn and In–Ga–Zn oxides read 0.45 to 0.75, and no oxide of Hf or Zr could be checked. Other temperatures are nearly unchecked, and the cold values can be much lower still, as Si₃N₄'s was at 100 K.", "at_300_k_w_per_m_k": 0.892, "along_x_y_and_z_at_300_k_w_per_m_k": [0.865, 0.911, 0.9], "by_temperature_w_per_m_k": {"100 K": 0.396, "150 K": 0.58, "200 K": 0.716, "250 K": 0.817, "300 K": 0.892, "400 K": 0.994, "500 K": 1.06, "600 K": 1.09}}, "dielectric_response": {"method": "Perturbation theory in r²SCAN+rVV10 by our DFT code, on a shifted 2×2×2 mesh, with the ions' part from the harmonic modes at Γ. One soft mode can dominate that part in a cell.", "known_error": "These weren't themselves checked against measurements. In 356 oxide cells both constants were a median 2% above those of a method in VASP, whose static constant erred by about 25% against measured oxides. That one was 1.6 to 1.8 times too high for five of nine films with much La or Zr, and only 0.4 to 0.6 of the four highest measured constants, those of Nb₂O₅, SrTa₂O₆, LaLuO₃ and a bismuth borate.", "electronic_dielectric_constant": 2.72, "static_dielectric_constant": 8.05, "mean_born_charges_e": {"Al": 2.77, "Hf": 4.57, "O": -1.82, "Si": 3.28}}, "run_times": ["r²SCAN+rVV10 relaxation, perturbation theory with a field and Allen–Feldman sums in our DFT code (102 atoms): 421 s on 16 vCPUs (AMD EPYC)."]}